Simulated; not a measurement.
{"material": "amorphous Si₉₂Zr₈ oxide", "family": "silicate glasses and oxynitrides", "design": {"base": "Si", "second": "Zr", "second_percent": 8, "third": null, "third_percent": 0, "fourth": null, "fourth_percent": 0, "nitrogen": 0}, "nominal_atomic_percent": {"O": 66.67, "Si": 30.67, "Zr": 2.67}, "method": "One cell of this glass, which learned potentials quenched from the melt and DFT then relaxed. One cell's values scatter about the glass's. Springs kept the hot anions from pairing. So fast a quench leaves more disorder than a real glass has, and the composition may really crystallise or unmix. VASP then calculated the cells in r²SCAN+rVV10 at one k-point, without spin. A cell counts as relaxed if no force is over 0.15 eV/Å. A learned potential proposes how the ions follow a strain or a field, and directions in which it slides are pinned. That can leave one cell's modulus a fifth too high. The moduli are Voigt's averages, an upper bound. Neighbours are counted within 1.32 times the cation's usual distance to its three nearest anions, and their means are over the cations. The mean bond length averages each kind of bond's median. The formation energy is from the elements' crystals and molecules, whose runs had their own cutoff and k-meshes, with no correction. The electrons' responses are plain r²SCAN's. The spectrum is of independent electrons on a finer mesh, with the empty bands raised by HSE06's shift. Tauc's line is fitted where α is 30,000 to 100,000 per cm, and no gap is given where it ends well below the cells' lowest transitions. The index is at 633 nm, from ε∞ in a finite field, with that spectrum's dispersion.", "check_against_measurements": {"summary": "Against measurements on dense films and bulk glasses of oxides and oxynitrides, this method's mean error, and its root-mean-square error in a change, were: density 1% low and 5% (45 cases); Young's modulus 18% low and 21% (29 cases); index 1% high and 3% (34 cases); dielectric constant κ 3% low and 37% (76 cases); Tauc gap 13% low and 23% (31 cases, and 1 with no value). Over amorphous materials of all sorts, they were 1% high and 2% for 50 bond lengths, and 1% high and 13% for 53 coordination numbers. No formation energy or thermal conductivity was compared.", "properties": {"density": {"bar": "met", "least_change_taken_as_resolved": "12%"}, "Young's modulus": {"bar": "missed, with an error in a change of 21% (23% among films), against a bar of 11% and 64% for predicting no change", "least_change_taken_as_resolved": "26%"}, "refractive index": {"bar": "missed, with an error in a change of 4.1% among films, against a bar of 3.5% and 19% for predicting no change", "least_change_taken_as_resolved": "7%"}, "dielectric constant κ": {"bar": "missed, with an error in a change of 37% (45% among films), against a bar of 15% and 90% for predicting no change", "least_change_taken_as_resolved": "57%"}, "Tauc gap": {"bar": "missed, with an error in a change of 23%, against a bar of 9% and 39% for predicting no change", "least_change_taken_as_resolved": "26%"}, "mean bond length": {"bar": "missed, with an error in a change of 2.7% among films, against a bar of 2% and 22% for predicting no change", "least_change_taken_as_resolved": "4%"}, "mean coordination number": {"bar": "missed, with an error in a change of 13% (15% among films), against a bar of 10% and 69% for predicting no change", "least_change_taken_as_resolved": "17%"}}}, "atoms_in_the_cell": {"O": 66, "Si": 31, "Zr": 2}, "density_g_per_cm3": 2.254, "youngs_modulus_gpa": 63.246, "mean_coordination": 4.03, "mean_bond_length_angstrom": 1.641, "formation_energy_ev_per_atom": -3.021, "bulk_modulus_gpa": 37.822, "shear_modulus_gpa": 25.893, "failures": [], "structure_from_the_learned_potential": {"cubic_cell_side_angstrom": 11.587, "positions_angstrom": {"O": [[4.596, 5.348, 0.118], [3.416, 2.144, 5.285], [8.497, 9.396, 7.158], [8.109, 4.379, 11.302], [7.31, 5.328, 4.06], [2.666, 4.538, 5.75], [8.43, 0.076, 1.209], [5.627, 7.595, 0.944], [6.277, 10.79, 8.172], [7.985, 1.699, 8.547], [0.844, 3.674, 0.967], [7.731, 7.915, 4.551], [8.005, 9.151, 9.433], [3.161, 9.996, 10.49], [7.684, 0.979, 3.49], [2.515, 7.026, 4.939], [4.102, 7.536, 10.323], [0.78, 3.801, 8.125], [5.128, 2.244, 7.395], [1.595, 8.166, 9.498], [4.937, 6.222, 4.502], [8.879, 9.856, 3.148], [8.473, 3.625, 6.86], [0.367, 10.963, 10.861], [1.754, 3.301, 3.515], [11.265, 7.998, 11.246], [0.266, 5.38, 2.851], [3.654, 8.962, 8.137], [5.883, 0.899, 1.46], [10.438, 5.274, 7.235], [3.99, 8.159, 2.986], [5.529, 3.705, 5.137], [0.549, 1.143, 1.216], [8.163, 6.178, 6.396], [10.593, 8.371, 8.723], [11.567, 2.164, 10.429], [4.516, 8.569, 5.591], [10.87, 10.555, 1.715], [9.016, 9.155, 0.594], [7.199, 10.489, 5.025], [10.003, 2.684, 0.722], [0.063, 6.061, 9.442], [3.54, 0.579, 0.263], [5.323, 4.496, 2.584], [0.837, 2.596, 5.787], [10.195, 7.205, 1.876], [1.27, 6.233, 7.156], [1.17, 1.138, 8.005], [4.219, 2.929, 0.859], [5.545, 1.564, 10.501], [6.518, 6.38, 10.361], [3.895, 6.553, 7.129], [2.82, 5.015, 1.944], [7.651, 2.707, 1.595], [1.898, 10.406, 1.268], [6.364, 9.299, 2.82], [4.486, 9.919, 1.147], [9.983, 10.925, 8.756], [8.361, 1.122, 6.017], [8.393, 5.365, 8.898], [9.746, 6.181, 4.234], [10.444, 1.995, 7.551], [6.087, 8.174, 7.67], [9.339, 4.769, 2.057], [5.792, 1.058, 5.249], [9.01, 6.771, 11.086]], "Si": [[0.513, 11.147, 0.879], [2.176, 3.155, 5.059], [7.09, 9.386, 8.057], [1.399, 4.347, 2.326], [3.985, 7.523, 4.452], [0.458, 2.418, 7.334], [4.953, 2.33, 5.783], [11.561, 2.431, 0.424], [3.252, 10.598, 0.399], [0.088, 7.666, 9.724], [5.758, 4.906, 4.079], [9.392, 9.451, 8.554], [7.278, 0.514, 4.966], [4.558, 8.062, 7.142], [3.125, 8.639, 9.632], [0.248, 5.325, 8.014], [10.308, 5.858, 2.752], [8.827, 2.093, 7.226], [2.586, 6.065, 6.257], [7.415, 1.146, 1.917], [8.248, 6.416, 4.805], [9.274, 10.344, 1.664], [8.846, 5.114, 7.382], [7.55, 9.369, 3.915], [4.238, 4.442, 1.39], [4.84, 1.525, 0.373], [7.993, 5.73, 10.413], [9.847, 7.782, 0.415], [5.131, 8.728, 1.981], [5.203, 6.747, 11.214], [8.784, 3.68, 1.01]], "Zr": [[11.442, 0.513, 9.366], [6.119, 1.116, 8.686]]}}, "structure_relaxed_by_dft": {"cubic_cell_side_angstrom": 11.583, "positions_angstrom": {"O": [[4.594, 5.364, 0.116], [3.411, 2.138, 5.284], [8.496, 9.373, 7.15], [8.08, 4.394, 11.324], [7.316, 5.317, 4.064], [2.667, 4.537, 5.732], [8.407, 0.069, 1.225], [5.644, 7.601, 0.936], [6.288, 10.791, 8.16], [7.984, 1.699, 8.554], [0.849, 3.67, 0.954], [7.719, 7.904, 4.548], [8.003, 9.138, 9.432], [3.154, 10.006, 10.479], [7.664, 0.975, 3.508], [2.515, 7.027, 4.929], [4.113, 7.552, 10.313], [0.783, 3.797, 8.133], [5.118, 2.277, 7.41], [1.601, 8.159, 9.498], [4.941, 6.221, 4.499], [8.877, 9.846, 3.157], [8.478, 3.615, 6.846], [0.361, 10.948, 10.853], [1.755, 3.292, 3.5], [11.256, 8.009, 11.243], [0.268, 5.376, 2.846], [3.645, 8.968, 8.122], [5.864, 0.907, 1.477], [10.435, 5.271, 7.242], [3.997, 8.153, 2.97], [5.524, 3.698, 5.125], [0.529, 1.141, 1.212], [8.158, 6.175, 6.403], [10.595, 8.358, 8.713], [11.577, 2.15, 10.403], [4.519, 8.57, 5.58], [10.856, 10.546, 1.708], [8.996, 9.149, 0.593], [7.188, 10.474, 5.04], [9.996, 2.697, 0.686], [0.07, 6.053, 9.453], [3.53, 0.587, 0.257], [5.328, 4.505, 2.575], [0.827, 2.61, 5.782], [10.176, 7.198, 1.872], [1.269, 6.226, 7.152], [1.192, 1.14, 7.997], [4.21, 2.939, 0.857], [5.556, 1.569, 10.513], [6.519, 6.388, 10.343], [3.893, 6.552, 7.118], [2.819, 5.025, 1.944], [7.656, 2.702, 1.614], [1.897, 10.405, 1.27], [6.367, 9.306, 2.817], [4.489, 9.92, 1.133], [9.972, 10.914, 8.748], [8.37, 1.103, 6.026], [8.391, 5.333, 8.901], [9.749, 6.182, 4.243], [10.447, 1.987, 7.554], [6.08, 8.166, 7.671], [9.343, 4.756, 2.071], [5.79, 1.053, 5.29], [9.017, 6.769, 11.062]], "Si": [[0.507, 11.139, 0.875], [2.171, 3.151, 5.049], [7.09, 9.375, 8.054], [1.401, 4.345, 2.315], [3.987, 7.523, 4.44], [0.464, 2.419, 7.333], [4.944, 2.335, 5.792], [11.556, 2.43, 0.405], [3.249, 10.599, 0.397], [0.093, 7.663, 9.724], [5.76, 4.904, 4.074], [9.391, 9.434, 8.546], [7.27, 0.504, 4.987], [4.556, 8.063, 7.132], [3.126, 8.646, 9.622], [0.251, 5.322, 8.02], [10.305, 5.857, 2.756], [8.83, 2.085, 7.23], [2.582, 6.062, 6.247], [7.399, 1.145, 1.935], [8.246, 6.411, 4.81], [9.26, 10.333, 1.669], [8.843, 5.103, 7.381], [7.544, 9.362, 3.923], [4.238, 4.454, 1.385], [4.829, 1.532, 0.383], [7.989, 5.728, 10.407], [9.837, 7.78, 0.411], [5.138, 8.733, 1.971], [5.209, 6.758, 11.202], [8.778, 3.68, 1.017]], "Zr": [[11.454, 0.496, 9.342], [6.111, 1.123, 8.688]]}}, "run_times": ["melt and quench on the learned potential PET-MAD-S 1.6 (with VASP's single points, to correct its pressure), 4 runs (99 to 102 atoms): 6,710 to 9,111 s each on 4 vCPUs (AMD EPYC).", "r²SCAN+rVV10 relaxation in VASP, 6 runs (99 to 102 atoms): 283 to 610 s each on 16 vCPUs (AMD EPYC, Intel Xeon).", "r²SCAN response to a field in VASP, 4 runs (99 to 102 atoms): 1,082 to 1,801 s each on 16 vCPUs (AMD EPYC, Intel Xeon).", "r²SCAN response to a field in VASP (again, by damped steps, as the Born charges had missed their sum rule), 2 runs (99 to 102 atoms): 1,993 to 2,353 s each on 16 vCPUs (AMD EPYC).", "r²SCAN+rVV10 force constants in VASP, 4 runs (99 to 102 atoms): 412 to 802 s each on 16 vCPUs (AMD EPYC, Intel Xeon).", "r²SCAN+rVV10 elastic constants in VASP, 6 runs (99 to 102 atoms): 747 to 1,479 s each on 16 vCPUs (AMD EPYC, Intel Xeon).", "HSE06 levels in VASP, 4 runs (99 to 102 atoms): 142 to 215 s each on 16 vCPUs (AMD EPYC, Intel Xeon).", "r²SCAN optical spectrum in VASP, 4 runs (99 to 102 atoms): 450 to 671 s each on 16 vCPUs (AMD EPYC, Intel Xeon).", "melt and quench on the learned potential PET-MAD-S 1.6, 2 runs (99 atoms): 4,479 to 6,339 s each on 4 vCPUs (AMD EPYC)."]}